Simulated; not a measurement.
{"material": "amorphous Si₄O₅N₂", "defect": "Ni in place of Si", "method": "These results are calculated by density functional theory, in the hybrid HSE06 unless a key names another functional. The film is modelled by 6 periodic cells, with no surface, which were chosen from 32 for a low energy, a wide gap and few dangling bonds. First learned NEP potentials quenched them from the melt at about 4 K/ps and a chosen density, with springs against gas molecules, and the learned PET-MAD-S 1.6 annealed those. r²SCAN then aged each by keeping whichever of over 100 local disturbances lowered it, and r²SCAN+rVV10 relaxed it to zero stress. Plain r²SCAN then relaxed its atoms once more. Each site is a random Si atom of a cell. The film only relaxes about the defect, and isn't melted or annealed with it, so an impurity that was there during growth may be bonded otherwise. Our plane-wave PAW DFT code relaxed each charge at fixed volume and spin, first in r²SCAN (500 eV) from distorted starts and from the neighbouring charges' structures, and then in HSE06 (450 eV) from the best of those, at the k-point (¼, ¼, ¼), with Γ too for the band edges. Spin–orbit coupling and zero-point motion are left out. Charged cells have Kumagai and Oba's correction, and vertical levels that of Gake et al., both in our own code, with the film's dielectric constants from perturbation theory in r²SCAN, at Γ in one to three of its cells. A carrier that is trapped away from the defect gets a point charge of its own, even in a neutral cell. Where such a neutral has one pair and no spin, the defect's point charge is shifted by the dipole of the ions' moves. With a distant carrier the correction is rough, and can be off by more than the error stated below.", "known_error": "In our tests, mostly on vacancies, H and main-group guests in oxides and nitrides, a site's thermodynamic level in HSE06 moved by 0.05 eV in VASP at the same structures (root mean square), by 0.2 in a cell four times as large, and by 0.2 with 60% more starts, which moved a mean of six sites by 0.1. Most hardly moved, and a few by 1 eV or more. Those starts moved HSE06's vertical levels by 0.4 eV, and formation energies in both HSE06 and r²SCAN by 0.2, apart from two sites in Si₃N₄. Where we compared them, HSE06's gaps of such cells lay from about 1.5 eV under measured ones (SiO₂ and AlN) to about 1 over (Nb₂O₅), so whether a level near an edge is in a real film's gap isn't settled.", "check_against_measurements": "We found no measured level of an identified defect in an amorphous nitride. In HSE06, eleven vertical levels in amorphous oxides were 0.9 eV from measured absorption, photoemission and detrapping energies (root mean square), which misses our bar of 0.6, though an absorption also has the attraction that these leave out. The error in a change was 1.2 eV, against 2.1 for predicting none. HSE06's thermodynamic levels in two silicate glasses failed against redox potentials in melts: under 80% of pairs were in order, and changes were worse than predicting none. A melt compensates each charge and these cells don't, and the errors follow the defect's charge, by about 1 eV for each unit.", "warnings": ["Some of these results are doubtful; see the notes after them."], "definitions": "A level is the Fermi level at which two relaxed charges are equal in energy, whatever barrier lies between them. A vertical level keeps the atoms of its first charge, and has no attraction between electron and hole. Each method's edges are its own highest filled and lowest empty levels of the same cell with nothing added. They can be tail states, and they and the film's own traps can lie on the miscoordinated atoms that a fast quench leaves. U is the level at which a charge gains an electron less that at which it loses one. It is given only at sites where every carrier is on or beside the defect, and the spin on the Ni changes in both steps with no bond between anions made or broken, so its mean needn't be the difference of the mean levels. A carrier counts as spread if under about half of it lies in a sphere of 15 atoms' volume. So small a cell can't hold a shallow, hydrogen-like state. A state with no unpaired electron is spin-restricted. Some vertical levels' final states were also tried with two unpaired electrons, of parallel or opposed spins, and the lowest that is on or beside the defect counts. Each method has its own state of each charge, which is the lowest that it found before any correction, except that one with a spread carrier has to be 0.7 eV lower to count, and one with a carrier trapped elsewhere 0.5 eV. Charges that weren't tried can be lower, as the film itself can trap further carriers. A bond is any contact within 0.45 Å of the covalent radii's sum that no third atom bridges at over 80°. But two cations, or two anions, that have two N or O neighbours in common count as bonded only if they share a filled orbital near the gap. Formation energies have the Fermi level at the method's own valence edge, and exchange atoms with fcc Ni and Si. They leave out what the glass itself gained, where undoing the defect shows a gain. If the Ni held all the change, its formal valence would be the charge plus 4. An atom's spin or share is that in its Voronoi cell. Where a state lists contacts between the film's cations, two that have an N or O neighbour in common appear only if they share a filled orbital near the gap. A real bond can be missing from that list.", "charges_tried": ["+1", "0", "−1", "−2"], "charges_left_out_as_too_large_for_the_cell": ["−3"], "site": "2 of 6", "place_angstrom": [4.25, 0.28, 8.54], "bonds_of_the_Si_that_was_there_in_r2scan": "O at 1.63, O at 1.66, N at 1.73, N at 1.81 Å", "the_host_cells_atoms_by_number_of_bonds_in_r2scan": {"N": {"3": 20}, "O": {"2": 50}, "Si": {"4": 40}}, "structure_before_relaxing_made_from_the_r2scan_host": {"lattice_angstrom": [[11.634, -0.256, 0.171], [-0.246, 10.845, -0.217], [0.17, -0.221, 11.274]], "positions_angstrom": {"N1": [8.32, 10.47, 7.7], "N2": [6.98, 2.44, 10.48], "N3": [9.08, 9.71, 2.35], "N4": [3.96, 1.21, 9.97], "N5": [8.33, 8.08, 0.65], "N6": [2.62, 1.89, 1.25], "N7": [1.81, 10.09, 5.14], "N8": [1.41, 1.36, 3.61], "N9": [5.89, -0.08, 9.21], "N10": [10.74, 10.32, 4.77], "N11": [5.42, 3.19, 5.36], "N12": [10.48, 3.26, 8.0], "N13": [1.07, 9.55, 2.85], "N14": [8.21, -0.28, 4.99], "N15": [11.22, 9.08, 0.45], "N16": [10.86, 7.43, 2.22], "N17": [5.6, 4.95, 9.58], "N18": [10.18, 1.37, 3.58], "N19": [5.34, 3.08, 8.09], "N20": [-0.11, 7.8, 4.72], "O21": [5.24, 10.31, 4.9], "O22": [11.15, 0.43, 7.83], "O23": [4.52, 2.61, 2.85], "O24": [7.87, 3.74, 8.15], "O25": [1.38, 0.36, 10.49], "O26": [5.9, 7.86, 4.61], "O27": [11.75, 2.07, 5.91], "O28": [9.12, 4.36, 5.88], "O29": [1.71, 5.86, 5.17], "O30": [5.25, 1.02, 0.85], "O31": [6.88, 5.55, 5.53], "O32": [10.81, 0.75, 0.96], "O33": [8.95, 2.41, 1.3], "O34": [11.31, 6.09, 7.1], "O35": [4.63, 5.37, 6.89], "O36": [10.32, 8.5, 7.99], "O37": [0.43, 4.8, 9.52], "O38": [9.09, 1.88, 6.39], "O39": [10.16, 10.27, 9.82], "O40": [7.41, 8.49, 9.22], "O41": [11.44, 5.17, 3.67], "O42": [3.54, 6.33, 0.11], "O43": [1.93, 2.99, 10.53], "O44": [6.6, 1.35, 3.65], "O45": [4.68, 5.6, 4.21], "O46": [3.8, 8.44, 5.98], "O47": [1.3, 2.67, 8.06], "O48": [5.39, 4.92, 1.01], "O49": [9.62, 3.59, 10.44], "O50": [6.78, 3.88, 3.09], "O51": [9.83, 5.87, 9.06], "O52": [6.67, 6.44, 2.63], "O53": [2.02, 3.88, 3.31], "O54": [6.73, 1.18, 6.71], "O55": [2.93, 9.96, 7.92], "O56": [6.09, 7.11, 11.06], "O57": [4.26, 7.54, 2.4], "O58": [2.06, 6.27, 2.49], "O59": [3.76, 0.11, 2.95], "O60": [8.78, 6.82, 6.79], "O61": [7.9, 4.72, 0.89], "O62": [6.95, 9.66, 11.48], "O63": [6.14, 9.01, 7.02], "O64": [4.24, 1.04, 7.07], "O65": [9.13, 6.36, 4.19], "O66": [6.45, 9.67, 2.68], "O67": [0.09, 3.08, 1.82], "O68": [2.95, 4.62, 8.71], "O69": [2.01, 8.18, 0.84], "O70": [1.51, 8.06, 6.86], "Si71": [2.51, 9.27, 6.49], "Si72": [5.29, 8.89, 5.67], "Si73": [1.54, 2.6, 2.43], "Si74": [11.56, 1.11, 4.63], "Si75": [6.72, -0.16, 4.16], "Si76": [0.34, 9.4, 4.43], "Si77": [10.49, 4.37, 9.31], "Si78": [3.0, 7.06, 1.46], "Si79": [7.26, 8.17, 10.78], "Si80": [9.61, -0.23, 3.99], "Si81": [10.37, 1.9, 1.97], "Si82": [0.77, 6.97, 5.93], "Si83": [4.51, 4.57, 8.3], "Si84": [0.61, 8.67, 1.5], "Si85": [8.27, 3.31, 0.14], "Si86": [5.83, 2.75, 3.75], "Si87": [5.39, 4.93, 5.53], "Si88": [6.72, 4.99, 1.93], "Si89": [8.46, 5.8, 5.57], "Si90": [2.5, 1.51, 10.84], "Si91": [2.34, -0.09, 3.72], "Si92": [1.65, 3.8, 9.18], "Si93": [5.25, 5.72, 11.05], "Si94": [8.2, 0.55, 6.51], "Si95": [1.43, 5.33, 3.64], "Si96": [11.58, -0.48, 11.16], "Si97": [6.59, 3.53, 9.15], "Si98": [11.54, 2.0, 7.51], "Si99": [5.68, 1.1, 10.53], "Si100": [7.59, 9.44, 1.58], "Si101": [9.94, 10.1, 8.23], "Si102": [10.06, 6.89, 7.78], "Si103": [6.86, 9.72, 8.29], "Si104": [9.06, 3.33, 7.1], "Si105": [5.33, 6.9, 3.45], "Si106": [5.42, 2.12, 6.72], "Si107": [4.08, 1.36, 1.93], "Si108": [10.67, 6.61, 3.7], "Si109": [9.84, 8.48, 1.32], "Ni110": [4.25, 0.28, 8.54]}}, "gap_in_hse06_ev": 5.33, "gap_in_r2scan_ev": 4.35, "levels": [{"charges": "+1/0", "above_valence_edge_in_hse06_ev": -0.27, "below_conduction_edge_in_hse06_ev": 5.6, "above_valence_edge_in_r2scan_ev": -0.2, "notes_on_hse06": ["Here it lies below the valence edge, so charge +1 is at best metastable.", "Here the spin changes on the atoms beside the Ni, and hardly on the Ni itself."]}, {"charges": "0/−1", "above_valence_edge_in_hse06_ev": 1.86, "below_conduction_edge_in_hse06_ev": 3.46, "above_valence_edge_in_r2scan_ev": 1.51}, {"charges": "−1/−2", "above_valence_edge_in_hse06_ev": 2.34, "below_conduction_edge_in_hse06_ev": 2.99, "above_valence_edge_in_r2scan_ev": 2.07, "notes_on_hse06": ["Here the spin changes on the atoms beside the Ni, and hardly on the Ni itself."]}], "vertical_levels": [{"from_charge": "+1", "to_charge": "0", "above_valence_edge_in_hse06_ev": 0.62, "below_conduction_edge_in_hse06_ev": 4.7}, {"from_charge": "0", "to_charge": "−1", "above_valence_edge_in_hse06_ev": 3.15, "below_conduction_edge_in_hse06_ev": 2.18}, {"from_charge": "−1", "to_charge": "0", "above_valence_edge_in_hse06_ev": 0.62, "below_conduction_edge_in_hse06_ev": 4.71}, {"from_charge": "−1", "to_charge": "−2", "above_valence_edge_in_hse06_ev": 5.0, "below_conduction_edge_in_hse06_ev": 0.32}], "states_in_hse06": [{"charge": "+1", "unpaired_electrons": 1, "carriers": "on or beside the defect", "formation_energy_in_r2scan_ev": 5.9, "correction_included_in_hse06_ev": 0.37, "bonds_of_the_added_Ni": "O at 1.73, N at 1.79, O at 1.79, N at 2.08 Å", "atoms_with_most_spin": [{"atom": "N4", "spin": 1.69, "from_the_added_atom_angstrom": 1.8, "bonds": "Si at 1.79, Ni at 1.79 Å"}, {"atom": "Ni110", "spin": -0.76}, {"atom": "O64", "spin": -0.16, "from_the_added_atom_angstrom": 1.7, "bonds": "Si at 1.64, Ni at 1.73 Å"}], "other_minima": [{"uncorrected_energy_over_this_in_hse06_ev": -0.45, "unpaired_electrons": 3, "carriers": "some trapped elsewhere in the film"}, {"uncorrected_energy_over_this_in_hse06_ev": -0.45, "unpaired_electrons": 1, "carriers": "some trapped elsewhere in the film"}, {"uncorrected_energy_over_this_in_hse06_ev": -0.14, "unpaired_electrons": 5, "carriers": "some trapped elsewhere in the film"}], "unpaired_electrons_tried_in_either_method": [1, 3, 5], "starts": {"HSE06": 9, "r²SCAN": 38}, "largest_force_ev_per_angstrom": 0.016, "relaxed_positions_of_atoms_that_moved_over_0.15_angstrom": {"N2": [7.26, 2.25, 10.61], "N3": [9.08, 9.64, 2.49], "N4": [3.42, 1.15, 9.84], "N5": [8.08, 8.59, 0.52], "N7": [1.86, 9.96, 4.89], "N9": [6.83, -0.91, 10.14], "N11": [5.67, 3.24, 5.32], "N13": [0.93, 9.55, 2.67], "N15": [11.03, 9.04, 0.4], "N16": [10.69, 7.34, 2.11], "N17": [5.59, 4.63, 9.65], "N19": [5.14, 2.66, 8.2], "O23": [4.69, 2.48, 2.78], "O24": [7.68, 3.47, 8.16], "O25": [1.16, 0.41, 10.72], "O26": [5.68, 7.91, 4.65], "O28": [8.97, 4.34, 5.99], "O30": [5.11, 0.93, 0.57], "O31": [6.87, 5.72, 5.56], "O32": [10.5, 0.74, 1.01], "O33": [9.11, 2.76, 1.49], "O35": [4.74, 5.13, 6.96], "O37": [0.43, 4.92, 9.41], "O40": [7.73, 8.0, 8.99], "O43": [1.78, 3.06, 10.56], "O44": [6.76, 1.37, 3.73], "O46": [3.81, 8.69, 6.33], "O49": [9.72, 3.71, 10.47], "O53": [2.04, 3.85, 3.46], "O54": [6.67, 1.05, 6.84], "O55": [2.44, 10.53, 7.65], "O56": [6.09, 7.08, 10.85], "O58": [2.07, 6.11, 2.37], "O59": [3.72, 0.02, 2.74], "O60": [8.88, 6.9, 6.68], "O61": [7.86, 4.86, 0.79], "O62": [7.57, 11.05, 12.11], "O64": [4.04, 1.31, 6.4], "O65": [9.12, 6.22, 4.14], "O69": [1.86, 8.04, 0.76], "O70": [1.44, 8.21, 6.76], "Si71": [2.41, 9.47, 6.42], "Si79": [7.16, 8.25, 10.5], "Si83": [4.5, 4.35, 8.35], "Si84": [0.46, 8.58, 1.38], "Si85": [8.42, 3.44, 0.21], "Si86": [5.98, 2.75, 3.7], "Si90": [2.17, 1.6, 11.05], "Si91": [2.31, -0.17, 3.54], "Si96": [11.34, -0.48, 11.24], "Si97": [6.54, 3.18, 9.3], "Si99": [6.78, 0.56, 11.14], "Si100": [7.66, 9.86, 1.61], "Si103": [7.17, 9.41, 8.34], "Si106": [5.47, 2.09, 6.55], "Si109": [9.66, 8.5, 1.33], "Ni110": [3.79, 1.08, 8.09]}}, {"charge": "0", "unpaired_electrons": 2, "carriers": "on or beside the defect", "lowest_of_the_charges_tried_at_fermi_levels": "below 1.86 eV", "formation_energy_in_r2scan_ev": 5.7, "bonds_of_the_added_Ni": "N at 1.70, O at 1.80, O at 1.83, N at 2.11 Å", "atoms_with_most_spin": [{"atom": "N4", "spin": 1.19, "from_the_added_atom_angstrom": 1.7, "bonds": "Ni at 1.70, Si at 1.73 Å"}, {"atom": "Ni110", "spin": 0.67}], "other_minima": [{"uncorrected_energy_over_this_in_hse06_ev": 0.22, "unpaired_electrons": 4}], "unpaired_electrons_tried_in_either_method": [0, 2, 4], "starts": {"HSE06": 2, "r²SCAN": 29}, "largest_force_ev_per_angstrom": 0.047, "relaxed_positions_of_atoms_that_moved_over_0.15_angstrom": {"N2": [7.27, 2.26, 10.62], "N3": [9.1, 9.64, 2.5], "N4": [3.53, 1.03, 9.87], "N5": [8.1, 8.59, 0.53], "N7": [1.86, 9.97, 4.89], "N9": [6.84, -0.91, 10.17], "N11": [5.68, 3.23, 5.35], "N13": [0.93, 9.56, 2.67], "N15": [11.04, 9.04, 0.4], "N16": [10.7, 7.34, 2.11], "N17": [5.6, 4.64, 9.67], "N19": [5.14, 2.68, 8.23], "O23": [4.66, 2.49, 2.84], "O24": [7.7, 3.49, 8.19], "O25": [1.19, 0.39, 10.72], "O26": [5.62, 7.9, 4.69], "O28": [8.97, 4.35, 6.0], "O30": [5.19, 0.93, 0.68], "O31": [6.87, 5.72, 5.56], "O32": [10.52, 0.74, 1.01], "O33": [9.12, 2.77, 1.48], "O35": [4.74, 5.14, 6.98], "O40": [7.73, 8.01, 9.0], "O44": [6.75, 1.37, 3.71], "O46": [3.81, 8.78, 6.4], "O49": [9.71, 3.74, 10.47], "O54": [6.66, 1.05, 6.86], "O55": [2.31, 10.59, 7.66], "O56": [6.1, 7.1, 10.87], "O58": [2.05, 6.12, 2.36], "O59": [3.73, 0.03, 2.77], "O60": [8.89, 6.9, 6.68], "O61": [7.86, 4.87, 0.83], "O62": [7.63, 11.05, 12.1], "O64": [4.01, 1.3, 6.41], "O69": [1.87, 8.05, 0.76], "O70": [1.45, 8.21, 6.74], "Si71": [2.38, 9.53, 6.46], "Si72": [5.24, 9.0, 5.81], "Si79": [7.17, 8.27, 10.51], "Si83": [4.51, 4.34, 8.37], "Si84": [0.47, 8.59, 1.38], "Si85": [8.42, 3.45, 0.22], "Si90": [2.29, 1.54, 10.96], "Si91": [2.31, -0.16, 3.55], "Si96": [11.38, -0.47, 11.24], "Si97": [6.53, 3.18, 9.3], "Si99": [6.8, 0.57, 11.16], "Si100": [7.68, 9.87, 1.61], "Si103": [7.17, 9.42, 8.36], "Si109": [9.68, 8.5, 1.33], "Ni110": [3.74, 1.1, 8.18]}}, {"charge": "−1", "unpaired_electrons": 3, "carriers": "on or beside the defect", "lowest_of_the_charges_tried_at_fermi_levels": "above 1.86 eV and below 2.34 eV", "formation_energy_in_r2scan_ev": 7.22, "correction_included_in_hse06_ev": 0.32, "bonds_of_the_added_Ni": "N at 1.74, O at 1.84, O at 1.86 Å", "atoms_with_most_spin": [{"atom": "Ni110", "spin": 1.8}, {"atom": "N4", "spin": 0.85, "from_the_added_atom_angstrom": 1.7, "bonds": "Si at 1.68, Ni at 1.74 Å"}, {"atom": "O55", "spin": 0.12, "from_the_added_atom_angstrom": 1.8, "bonds": "Si at 1.58, Ni at 1.84 Å"}], "other_minima": [{"uncorrected_energy_over_this_in_hse06_ev": 0.16, "unpaired_electrons": 1}], "unpaired_electrons_tried_in_either_method": [1, 3], "starts": {"HSE06": 3, "r²SCAN": 27}, "largest_force_ev_per_angstrom": 0.042, "relaxed_positions_of_atoms_that_moved_over_0.15_angstrom": {"N2": [7.31, 2.37, 10.64], "N3": [9.08, 9.65, 2.51], "N4": [3.65, 1.12, 9.83], "N5": [8.06, 8.66, 0.53], "N7": [1.86, 9.82, 4.81], "N9": [6.86, -0.81, 10.14], "N11": [5.6, 3.24, 5.41], "N13": [0.88, 9.54, 2.6], "N15": [10.99, 9.03, 0.36], "N16": [10.64, 7.33, 2.05], "N17": [5.69, 4.83, 9.68], "N19": [5.36, 2.93, 8.21], "N20": [-0.16, 7.71, 4.51], "O23": [4.6, 2.44, 2.89], "O24": [7.87, 3.67, 8.29], "O25": [1.22, 0.36, 10.76], "O26": [5.4, 7.93, 4.76], "O28": [8.98, 4.38, 5.97], "O29": [1.63, 5.76, 4.99], "O31": [6.84, 5.73, 5.54], "O32": [10.46, 0.72, 0.96], "O33": [9.15, 2.8, 1.49], "O34": [11.29, 6.09, 6.95], "O35": [4.71, 5.28, 6.99], "O36": [10.47, 8.55, 7.87], "O37": [0.51, 4.92, 9.43], "O40": [7.71, 8.06, 9.01], "O41": [11.36, 5.07, 3.48], "O43": [1.77, 2.97, 10.53], "O44": [6.76, 1.44, 3.74], "O46": [3.81, 9.05, 6.61], "O48": [5.38, 5.1, 1.06], "O49": [9.74, 3.85, 10.51], "O51": [9.91, 5.98, 8.98], "O52": [6.53, 6.56, 2.77], "O54": [6.64, 1.07, 6.9], "O55": [1.71, 10.34, 7.54], "O56": [6.03, 7.26, 10.92], "O57": [4.06, 7.48, 2.42], "O58": [1.97, 6.07, 2.27], "O59": [3.72, -0.04, 2.72], "O60": [8.84, 6.92, 6.67], "O61": [7.88, 4.93, 0.92], "O62": [7.65, 11.11, 12.09], "O64": [3.97, 1.35, 6.57], "O65": [9.07, 6.23, 4.11], "O66": [6.42, 9.82, 2.63], "O67": [0.18, 2.91, 1.77], "O68": [3.05, 4.57, 8.82], "O69": [1.82, 8.03, 0.71], "O70": [1.62, 7.89, 6.58], "Si71": [2.24, 9.38, 6.41], "Si72": [5.19, 9.09, 5.86], "Si76": [0.3, 9.31, 4.22], "Si78": [2.9, 7.0, 1.36], "Si79": [7.14, 8.37, 10.5], "Si82": [0.74, 6.89, 5.73], "Si83": [4.59, 4.45, 8.39], "Si84": [0.42, 8.57, 1.32], "Si85": [8.45, 3.53, 0.25], "Si88": [6.68, 5.14, 1.99], "Si91": [2.31, -0.23, 3.5], "Si95": [1.35, 5.22, 3.48], "Si96": [11.39, -0.47, 11.2], "Si97": [6.62, 3.36, 9.3], "Si99": [6.82, 0.67, 11.15], "Si100": [7.67, 9.93, 1.61], "Si101": [10.07, 10.14, 8.14], "Si103": [7.18, 9.48, 8.34], "Si105": [5.13, 6.93, 3.53], "Si108": [10.57, 6.5, 3.54], "Si109": [9.63, 8.53, 1.3], "Ni110": [3.23, 0.77, 8.18]}}, {"charge": "−2", "unpaired_electrons": 2, "carriers": "on or beside the defect", "lowest_of_the_charges_tried_at_fermi_levels": "above 2.34 eV", "formation_energy_in_r2scan_ev": 9.29, "correction_included_in_hse06_ev": 1.16, "bonds_of_the_added_Ni": "O at 1.85, O at 1.86, N at 1.94 Å", "atoms_with_most_spin": [{"atom": "Ni110", "spin": 1.74}], "other_minima": [{"uncorrected_energy_over_this_in_hse06_ev": 0.08, "unpaired_electrons": 2}], "unpaired_electrons_tried_in_either_method": [0, 2], "starts": {"HSE06": 2, "r²SCAN": 20}, "largest_force_ev_per_angstrom": 0.022, "relaxed_positions_of_atoms_that_moved_over_0.15_angstrom": {"N2": [7.5, 3.03, 10.56], "N3": [9.05, 9.59, 2.49], "N4": [3.61, 1.03, 9.94], "N7": [1.85, 9.91, 4.96], "N9": [6.05, -0.4, 9.41], "N11": [5.65, 3.2, 5.35], "N13": [1.0, 9.58, 2.71], "N19": [5.47, 3.03, 8.2], "N20": [-0.08, 7.74, 4.58], "O22": [11.04, 0.56, 7.9], "O23": [4.65, 2.54, 2.78], "O24": [7.84, 4.04, 8.03], "O25": [1.08, 0.55, 10.7], "O26": [5.21, 7.84, 4.83], "O29": [1.69, 5.77, 5.05], "O30": [5.04, 0.8, 0.7], "O31": [6.89, 5.69, 5.45], "O32": [10.35, 0.72, 0.99], "O33": [9.11, 2.85, 1.47], "O36": [10.4, 8.59, 7.85], "O37": [0.6, 5.01, 9.32], "O38": [8.97, 1.96, 6.52], "O40": [7.61, 8.41, 9.27], "O46": [3.84, 9.15, 6.74], "O48": [5.54, 5.08, 1.0], "O49": [10.05, 4.07, 10.71], "O51": [9.95, 6.06, 9.01], "O52": [6.53, 6.59, 2.82], "O54": [6.62, 1.08, 6.8], "O55": [1.68, 10.32, 7.69], "O56": [6.01, 7.25, 11.04], "O57": [4.08, 7.47, 2.42], "O58": [1.94, 6.13, 2.32], "O61": [8.14, 5.14, 1.16], "O62": [6.98, 9.64, 11.63], "O63": [6.36, 8.87, 6.98], "O64": [3.96, 1.47, 6.61], "O66": [6.44, 9.56, 2.85], "O67": [0.14, 2.91, 1.79], "O70": [1.71, 7.88, 6.65], "Si71": [2.27, 9.41, 6.55], "Si72": [5.17, 9.03, 5.91], "Si77": [10.63, 4.59, 9.31], "Si82": [0.81, 6.91, 5.8], "Si85": [8.54, 3.8, 0.25], "Si88": [6.8, 5.19, 2.01], "Si90": [2.35, 1.55, 10.92], "Si96": [11.33, -0.43, 11.24], "Si97": [6.76, 3.66, 9.25], "Si99": [5.06, 0.39, 10.36], "Si100": [7.56, 9.34, 1.71], "Si102": [10.12, 7.0, 7.68], "Si105": [5.11, 6.9, 3.55], "Ni110": [2.97, 0.99, 8.11]}}], "notes_on_the_results": {"warnings": ["HSE06 often shares a hole between two O in silica, as at five of our six sites of Al there, where spin resonance finds it on one."]}}